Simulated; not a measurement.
{"formula": "Mg6RhCu2", "space_group": "P-3m1", "property": "optical response and colour of a metal", "method": {"name": "r²SCAN", "program": "dft", "known_error": "In our tests on 21 metals, its reflectance near 633 nm missed the measured one by 4 percentage points in the median, but by 19 to 28 in copper, TiN and AuAl₂, and in an earlier test by 38 in VN."}, "notes": ["The spectrum is that of independent particles, without local fields or spin–orbit coupling. The free electrons' damping isn't calculated, but taken as 0.1 eV. The transitions between bands are smeared by 0.1 eV, and their lifetimes, which would smooth peaks and dips, are left out.", "A reflectance is a flat surface's at normal incidence, and the colour is that of its mirror reflection in daylight. They and ε are means over polarisations. The film is free-standing and has that mean ε, and the sunlight is AM1.5G. The sphere is far smaller than the wavelength, and a value for a range is a mean over photon energy.", "r²SCAN puts the filled d bands of Cu too high, so any transitions from them begin too low, in a true metal by some tenths of an eV.", "The lowest plasmon is taken as the first energy at which ε₁ rises through zero with an ε₂ under 2, or under 5 if that zero is sharp. The strongest peak of energy loss can lie far higher. Over 8 eV ε₁ often grazes zero, so the plasmon can be many eV wide, and another zero could have counted. Its energy hasn't been tested against measurement."], "structure": {"cell": {"a": 4.558, "c": 8.533}, "sites": [["Mg", "2c", 0, 0, 0.3004], ["Mg", "2d", "1/3", "2/3", 0.09], ["Mg", "2d", "1/3", "2/3", 0.4464], ["Rh", "1a", 0, 0, 0], ["Cu", "2d", "1/3", "2/3", 0.7724]], "relaxed_in": "r²SCAN", "starting_structure": "a calculated one from the Alexandria database"}, "values": {"unscreened_plasma_energy_of_free_electrons_eV": 6.51, "least_unscreened_plasma_energy_over_polarisations_eV": 6.16, "polarisation_of_plasmon_and_onset": "none, as they are those of the mean ε", "lowest_plasmon_eV": 12.43, "interband_onset_eV": null, "reflectance_percent": {"450 nm": 71, "550 nm": 72, "633 nm": 72, "650 nm": 71}, "permittivity_at_633_nm": {"ε1": -17, "ε2": 21}, "interband_ε2": {"0.5 eV": 79, "0.75 eV": 42, "1 eV": 22, "1.25 eV": 19, "1.5 eV": 19, "2 eV": 19, "3 eV": 6.9, "5 eV": 3.3}, "plasmonic_quality_−ε1/ε2_at_633_nm": 0.8, "colour_CIELAB": {"L*": 88, "a*": 0, "b*": 1, "C*": 1}, "sunlight_absorbed_by_an_opaque_piece_percent": 25, "daylight_through_a_10_nm_film_percent": 23, "width_of_hyperbolic_range_eV": 0.0, "absorption_of_a_small_sphere_in_water_um2_per_um3": {"400 to 700 nm": 16, "700 to 1350 nm": 4.2}, "mean_interband_ε2_from_800_to_2500_nm": 32}, "ground_state": {"method": "r²SCAN", "program": "dft", "energy_above_hull_meV_per_atom": 107, "magnetic_order": "none"}, "notes_on_the_results": {"notes": ["The free electrons' plasma energy is 6.51 eV (6.7 across c and 6.2 along c). With the transitions between bands, the lowest plasmon lies at 12.43 eV, where the mean ε₁ rises through zero and ε₂, with the free electrons' part, is 0.61.", "Up to 8 eV, the mean ε₂ of the transitions between bands has a local peak of 25 at 1.8 eV. It is already over 1 at 0.3 eV, the lowest energy that is looked at, so no onset is given. A clear window, in which it stays under 1 just above the plasmon, is looked for only where the plasmon lies under 5 eV.", "At 633 nm, depending on the polarisation, it reflects 73% across c and 70% along c, a contrast of 3 points.", "The absorption of a small sphere of it in water has no strong, clear peak between 0.5 and 5 eV, but rises to 159 μm² per μm³ by 5 eV. The sphere's plasmon needs ε₁ near −3.5 and a small ε₂."]}, "run_times": {"this_property": ["r²SCAN single point with independent-particle optics (9 atoms, 450 k-points, 111 bands, k·p interpolation between the k-points): 92 s on 4 vCPUs (Intel Xeon)."]}}